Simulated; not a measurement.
{"formula": "InN", "space_group": "P6_3mc", "property": "point defect", "of": {"defect": "Zr on In's site"}, "method": {"name": "HSE06 supercell at one k-point, with the atoms relaxed from where r²SCAN left them after a search in PBEsol, and corrected for its size, with r²SCAN's changes of energy in a larger supercell of 140 atoms", "program": "VASP 6.6.1, with our DFT code for the band gap and the permittivities, and pydefect 0.10.1 for the correction", "known_error": "Twenty donors' levels were 0.13 eV from measured ones on average, but the eight deeper than 0.1 eV were 0.3 off and the worst 1.2; those tests had no larger supercell, no relaxation in the hybrid and no host whose gap r²SCAN closes."}, "notes": ["Charges from +1 to −1 were calculated, in a supercell of 72 atoms whose images lie 10.6 Å apart. There, at one mean-value k-point, away from Γ, VASP relaxed eight defect structures with PBEsol, and then, with r²SCAN, the best at each charge that the defect held. A relaxation stops, often at its first step in the second functional, once it is predicted to gain under 4 meV more in the first or 8 meV in the second, and that gain is counted. One that runs out of steps may have up to 50 meV left. The size correction (after Kumagai and Oba) uses a static permittivity of 13.3 to 15.8 by axis, from our DFT code's perturbation theory with r²SCAN. That functional gives this crystal a direct gap of only 0.07 eV, so the permittivity is a rough one, from a coarse k-mesh that avoids the points of high symmetry.", "Where Zr has a partly filled d or f shell, its levels are less sure, since its starting structures and spins are r²SCAN's, and a hybrid too can misplace such a shell.", "A shallow level's depth isn't the hybrid's own, since the model takes its mass and permittivity from the study in r²SCAN."], "caution": "Some of these results are doubtful; see the notes after them.", "values": {"host_band_gap_eV": 0.67, "stable_charges": [1, 0], "further_charges_may_be_stable": true, "transition_levels": [{"charges": "+1/0", "above_valence_band_eV": 0.67, "below_conduction_band_eV": 0.0, "kind": "shallow donor"}]}, "structure": {"cell": {"a": 3.548, "c": 5.722}, "sites": [["In", "2b", "1/3", "2/3", 0], ["N", "2b", "1/3", "2/3", 0.3794]], "relaxed_in": "r²SCAN", "starting_structure": "a measured one from the Crystallography Open Database"}, "ground_state": {"method": "r²SCAN", "program": "our DFT code", "energy_above_hull_meV_per_atom": 0, "magnetic_order": "none"}, "notes_on_the_results": {"notes": ["VASP then relaxed the perfect cell and two of the defect's structures in HSE06, on the same lattice. The perfect cell's atoms moved by up to 0.01 Å, which gained 0.00 eV, and the defect's structures were given the same moves beforehand. The valence-band top is the perfect cell's highest level, moved by r²SCAN's step from its k-point to the true top, and the gap of 0.7 eV is HSE06's by our DFT code.", "With r²SCAN, VASP also relaxed the states that are stable or nearly so in a larger supercell, of 140 atoms whose images lie 13.6 Å apart, and corrected them likewise. That changed their energies by +0.04 eV at +1. HSE06 wasn't run in that cell, and its energies at those charges are given the same changes.", "As the Fermi level rises through the gap, the defect's charge goes from +1 to 0. (+1/0) is shallow: no deeper state of its electron was found, and a hydrogen-like model with a calculated band mass of 0.062 free-electron masses binds it by under 0.01 eV. No negative state was found to be stable in the gap.", "Counting from the valence-band top, the study from r²SCAN's energies, in the same gap, has (+1/0) shallow, under 0.01 eV from the conduction-band bottom by a hydrogen-like model.", "At a charge of +1, it has 4 N at 2.08 Å, where In had 4 N at 2.16 Å.", "In HSE06 some of the charge is in a band at a charge of 0, so that state is left out.", "The defect's own relaxation in HSE06 gained 0.01 eV at +1.", "These further numbers aren't settled. A state at a charge of 0 isn't counted, since some of the charge is in a band. If it is counted, then by HSE06's own states, at +1 and 0, (+1/0) lies 1.06 eV inside the conduction band. The energy of so spread an electron depends on the cell. At its one k-point, the perfect crystal's lowest empty level lies 1.37 eV above the conduction-band bottom, and the electron gains up to 0.12 eV by exchange with itself.", "A DX centre isn't ruled out, since the search has missed that deep state of charge −1 in other such donors. With so narrow a gap in r²SCAN the bands are far from parabolic, so the band mass is rough, and so is a shallow level's depth. Only the nearest neighbours are listed, so longer bonds may be left out.", "The remaining notes are on the crystal's structure and ground state.", "In r²SCAN, a gap as narrow as this crystal's is often half the real one, or less."]}, "run_times": {"this_property": ["Our DFT code, r²SCAN single point, 2 runs (4 atoms): 3 s (196 k-points) and 9 s (4,332 k-points) on 4 vCPUs (AMD EPYC).", "Our DFT code, HSE06 single point with band energies, 2 runs (4 atoms, 320 k-points): 15 s (bands at 1 k-point) and 22 s (bands at 3 k-points) on 16 vCPUs (AMD EPYC).", "Our DFT code, r²SCAN single point with band energies (4 atoms, 320 k-points, bands at 4 k-points): 4 s on 4 vCPUs (AMD EPYC).", "Our DFT code, r²SCAN DFPT permittivity and Born charges with their ground state (4 atoms, 144 k-points): 38 s on 4 vCPUs (AMD EPYC).", "Our DFT code, r²SCAN DFPT Γ-point phonons with their ground state (4 atoms, 144 k-points): 2.7 min on 4 vCPUs (AMD EPYC).", "pydefect, finite-size charge corrections, 9 runs: 2 s each on 4 vCPUs (AMD EPYC), summing to 18 s.", "Its runs, timed or not, include those on the perfect crystal, and the semilocal search for the defect's structures."]}}